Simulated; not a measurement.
{"formula": "GaAs", "space_group": "F-43m", "property": "the bulk modulus, at the volume where the RPA's energy is least", "method": {"name": "the RPA on the bulk modulus, starting from the crystal as relaxed in r²SCAN", "program": "VASP 6.6.1; our DFT code", "by_quantity": ["bulk modulus: RPA"], "in_general": "Exact exchange plus correlation in the random-phase approximation (RPA), on r²SCAN's orbitals, at five volumes, without vibrations. The ground state's own method gives the curve's shape. Against measurements listed by Goldzak et al. (2022) and Levämäki et al. (2014), it missed on average by 2% for seven simple insulators, 4% for ten nonmagnetic transition metals and 7% for five soft metals. r²SCAN missed by 3, 8 and 6%. VASP gives the exchange and correlation energies, or our DFT code for a soft metal, and in a check the other repeats them. Our own scripts choose the cells, combine and extrapolate the runs, and fit the curve.", "caveats": ["The error is judged from the energies' scatter and their changes with the settings, and from the error of the volume, on which a modulus depends steeply. It leaves out the RPA's own error."]}, "notes": ["VASP calculated the energy by the RPA, with exact exchange, on r²SCAN's orbitals, at 18.62, 19.82, 21.10, 22.46 and 23.91 Å³ per atom.", "The error is judged from the energies' scatter and their changes with the settings, and from the error of the volume, on which a modulus depends steeply. It leaves out the RPA's own error. The calculations went as far as 125 k-points."], "caution": "Some of these results are doubtful; see the notes after them.", "values": {"bulk_modulus_by_the_RPA_in_GPa": 74}, "structure": {"cell": {"a": 5.666}, "sites": [["Ga", "4a", 0, 0, 0], ["As", "4c", 0.25, 0.25, 0.25]], "relaxed_in": "r²SCAN", "starting_structure": "a measured one from the Crystallography Open Database"}, "notes_on_the_results": {"notes": ["Bulk modulus by the RPA: 74 ± 7 GPa, at zero pressure and without vibrations. That is at 22.80 Å³ per atom, where its energy is least.", "From the same cells r²SCAN gives 72 GPa, at its own 22.74 Å³ per atom. The two methods' own moduli differ by no more than the error, so this doesn't settle which is the larger.", "At those volumes the RPA's energy lies 256, 116, 32, 0 and 10 meV per atom above the lowest of them, and r²SCAN's figures are 243, 109, 30, 0 and 11.", "r²SCAN's curve is scaled and tilted to fit the RPA's energies, which scatter about it by 0.7 meV per atom. The symmetry is kept, so nothing here tests whether the crystal is stable.", "The correlation of the outer core of arsenic is left out. In our earlier tests, on PBE's orbitals, that left the volume too large by 0.7% in AlP, 1.1% in AlN and 2.5% in AlAs, and the error allows for it."], "on_the_method": {"caveats": ["The correlation of the outer core of arsenic is left out. In our earlier tests, on PBE's orbitals, that left the volume too large by 0.7% in AlP, 1.1% in AlN and 2.5% in AlAs, and the error allows for it."], "uncertainty_of_the_calculation": {"bulk modulus": "6.3 GPa"}}}, "run_times": {"this_calculation": ["Our DFT code, r²SCAN relaxation in a fixed cell, 8 runs (2 atoms, 9×9×9 k-mesh, 1 step): 2 to 3 s each on 4 vCPUs (Intel Xeon), summing to 18 s."]}}